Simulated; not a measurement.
{"formula": "La2PdCuGe2", "space_group": "P-6m2", "property": "orbital make-up of the electronic states", "method": {"name": "r²SCAN, with Löwdin's projections of the states", "program": "our DFT code", "known_error": "In our tests on 61 crystals, our DFT code and VASP agreed within 0.05 eV on a centre and 1 point on a share nine times in ten, but another choice of orbitals often changes a share by 10 to 60% of itself, and typically moves a centre by 0.1 eV, or by 0.3 for an early metal's d and 0.7 for a metal's p."}, "notes": ["Our DFT code projects the states on free atoms' orbitals, made orthogonal by Löwdin's method, and our own script averages over energy, so counts and shares are approximate.", "A shell's centre is the mean energy of the middle 80% of its filled states, over all its element's atoms, and its marks are the means around their 10% and 90% points. Its count includes its share of the bonds, so a formally empty shell has one too.", "Energies are from the Fermi level, and states are counted down to −12 eV, or −17 for La 5d, Ge 4s and Ge 4p. A shell may have gaps between its marks, so its centre is a mean and needn't be a level. Weight in a distant band can pull a mark far out, and the centre too.", "Densities of states are of both spins, and are converged to about 5%, except beside narrow peaks and in dips. Those at the Fermi level are averaged over about 0.1 eV, so beside a steep edge they take in its tail.", "The rest of the states lies in shells that aren't named, such as most elements' outer s, or in no orbital, as between the atoms. Most metals' empty p shells aren't projected on, so their neighbours' counts and shares take in part of that weight.", "The d shell of La is wide enough to take in part of the neighbours' states, so its weight in the filled states and at the Fermi level can be too high.", "The f shell of La is empty in the free atom, so its count is mixed in from other states, and its weight in the filled states and at the Fermi level depends much on the projection."], "structure": {"cell": {"a": 4.314, "c": 8.449}, "sites": [["La", "2g", 0, 0, 0.2486], ["Pd", "1c", "1/3", "2/3", 0], ["Cu", "1f", "2/3", "1/3", 0.5], ["Ge", "1d", "1/3", "2/3", 0.5], ["Ge", "1e", "2/3", "1/3", 0]], "relaxed_in": "r²SCAN", "starting_structure": "a calculated one from the Open Quantum Materials Database"}, "values": {"filled_shells": {"La 5d": {"electrons_per_atom": 2.0, "centre_eV": -2.18, "lower_mark_eV": -6.9, "upper_mark_eV": -0.3}, "La 4f": {"electrons_per_atom": 0.2, "centre_eV": -1.39, "lower_mark_eV": -4.3, "upper_mark_eV": -0.2}, "Pd 4d": {"electrons_per_atom": 9.2, "centre_eV": -3.25, "lower_mark_eV": -4.2, "upper_mark_eV": -1.9}, "Cu 3d": {"electrons_per_atom": 9.7, "centre_eV": -2.91, "lower_mark_eV": -3.5, "upper_mark_eV": -2.2}, "Ge 4s": {"electrons_per_atom": 1.4, "centre_eV": -8.27, "lower_mark_eV": -8.8, "upper_mark_eV": -4.6}, "Ge 4p": {"electrons_per_atom": 3.2, "centre_eV": -1.95, "lower_mark_eV": -4.2, "upper_mark_eV": -0.3}}, "states_at_the_fermi_level_per_eV_per_atom": 0.36, "mean_states_per_eV_per_atom_in_ranges_from_the_fermi_level": {"−1.5 to 0 eV": 0.78, "−0.3 to 0 eV": 0.84, "0 to 0.3 eV": 0.27, "0 to 1.5 eV": 0.51}, "shares_at_the_fermi_level_percent": {"Ge 4p": 45, "La 5d": 29, "Pd 4d": 9, "Cu 3d": 5, "La 4f": 5, "Ge 4s": 1, "the rest": 6}, "states_at_the_fermi_level_per_eV_per_atom_of_its_element": {"La 5d": 0.32, "La 4f": 0.058, "Pd 4d": 0.19, "Cu 3d": 0.12, "Ge 4s": 0.01, "Ge 4p": 0.48}}, "ground_state": {"method": "r²SCAN", "program": "our DFT code", "energy_above_hull_meV_per_atom": 12, "magnetic_order": "none"}, "notes_on_the_results": {"notes": ["Within 1.5 eV of the Fermi level the density of states, per eV and atom and averaged over about 0.1 eV, is highest (1.20) at −0.40 eV. It stays above half of that from −1.38 to −0.08 eV. Within 1.5 eV of the Fermi level it is lowest (0.18) at +0.35 eV."]}, "run_times": {"this_property": ["Our DFT code, r²SCAN single point with density of states (6 atoms, 500 k-points, 2,592-point k-mesh for the density of states): 59 s on 4 vCPUs (AMD EPYC)."]}}